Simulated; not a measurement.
{"formula": "V3S4", "space_group": "P6_3/m", "property": "thermal expansion", "method": {"name": "the quasi-harmonic approximation to first order (Grüneisen's relation), by finite displacements in r²SCAN", "program": "The DFT code for the forces and stresses, with our own scripts for the phonons and their sums", "known_error": "In our test of r²SCAN on 24 metals, mostly elements, the mean coefficient near 300 K was typically 10% from the measured one, and nine in ten were within 27%, while along an axis r²SCAN and PBEsol differed by up to 7 × 10⁻⁶/K in seven metals, and by 17 in a layered one."}, "notes": ["The phonons are frozen waves at 2 special wavevectors, in supercells of up to 56 atoms, with the crystal pulled and pushed by up to 0.8%.", "The modes and the stiffness are kept as at 0 K, so above 300 K a real crystal's coefficient usually rises further than these do.", "The full quasi-harmonic approximation, which lets the crystal soften as it swells and here, as a simplification, takes each frequency as a straight line in the strain, is no surer than the first order.", "In our test, a finer set of wavevectors typically moved the Grüneisen parameter of a group of modes by under 0.1, but by up to 0.4, and its mean frequency by up to 6%.", "The listed modes are at the volume of 0 K, and their Grüneisen parameters are for pressure from all sides. A single mode's is less sure than a group's, above all at a low frequency.", "In a metal the axes are much less sure than their mean.", "Left out are defects, melting and other changes of phase, and any anharmonicity beyond the modes' shift with strain.", "The spins are held in their order of 0 K at every temperature, so the change of volume as that order is lost, as in Invar, is left out too, as is their heat capacity.", "Heat's excitation of an ion's low-lying d or f levels isn't calculated, so where such levels are unequally filled the axes can be far off.", "In our test of r²SCAN on magnetic metals, the mean coefficient was 1% too high for Fe, 18% too high for Co, 19% too low for Ni (against values from memory), and 2.4 times the measured one for Cr, which is near its Néel point.", "A mean coefficient is over the directions, and at one temperature unless a range is named. The bulk moduli are Reuss's bound. Those at 0 and 300 K are the static lattice's at those temperatures' volumes, so they have only the softening that comes from swelling. The modes are grouped by frequency, and their Grüneisen parameters are weighted by heat capacity. Those, the thermal pressures and any compliances are at the volume of 0 K with zero-point motion, and the mean coefficient is the thermal pressure over three times the modulus there.", "The remaining notes are on the crystal's structure and ground state.", "A real form can lie above another if it is made at high pressure or temperature. DFT can also misrank two forms, as r²SCAN puts rutile above anatase, and hcp Co above bcc.", "r²SCAN can give a metal moments that are too large, or that the real one lacks, and can choose the wrong order.", "r²SCAN's large moments on V made several metals' volumes over 5% too large in our tests."], "caution": "The crystal's structure or ground state is in some doubt; see the notes after the results.", "values": {"mean_linear_expansion_at_300_K_1e-6_per_K": 12.0, "expansion_by_axis_at_300_K_1e-6_per_K": {"a": 12.2, "b": 12.2, "c": 11.6}, "thermal_pressure_by_axis_at_300_K_MPa_per_K": {"a": 1.9, "b": 1.9, "c": 2.2}, "compliances_at_0_K_per_TPa": {"S11 + S12": 8.96, "S13": -2.42, "S33": 9.71}, "mean_linear_expansion_by_temperature_1e-6_per_K": {"100 K": 5.7, "200 K": 10.4, "300 K": 12.0, "400 K": 12.7, "500 K": 13.1, "700 K": 13.5, "1000 K": 13.8, "1300 K": 13.9}, "mean_linear_expansion_from_300_to_1000_K_1e-6_per_K": 13.3, "fully_quasi_harmonic_expansion_at_300_K_1e-6_per_K": 12.5, "electrons_part_of_expansion_1e-6_per_K": 0.1, "mean_gruneisen_parameter_at_300_K": 1.01, "mean_frequency_by_third_of_the_modes_cm-1": {"lowest": 135, "middle": 265, "highest": 341}, "gruneisen_parameter_by_third_of_the_modes": {"lowest": 1.0, "middle": 1.1, "highest": 1.0}, "part_of_mean_expansion_by_third_of_the_modes_1e-6_per_K": {"lowest": 4.1, "middle": 4.1, "highest": 3.7}, "thermal_pressure_at_300_K_MPa_per_K": 2.0, "zero_point_swelling_percent_of_volume": 0.73, "volume_at_300_K_Å3_per_atom": 18.66, "density_at_300_K_g_per_cm3": 3.57, "static_bulk_modulus_GPa": 57, "bulk_modulus_at_0_K_GPa": 56, "bulk_modulus_at_300_K_GPa": 55, "heat_capacity_at_constant_pressure_at_300_K_J_per_K_mol_atoms": 22.5, "specific_heat_at_300_K_J_per_g_K": 0.56, "electrons_part_of_heat_capacity_J_per_K_mol_atoms": 0.3, "calculated_wavevectors": [{"at": "M", "percent_of_zone": 50.0, "modes_as_cm-1_and_gruneisen_parameter": [[45, 0.4], [68, 1.2], [79, 1.4], [91, 1.5], [96, 1.3], [107, 1.0], [120, 1.4], [129, 1.6], [150, 1.1], [150, 1.5], [157, 1.6], [164, 1.2], [175, 1.34], [179, 1.35], [181, 1.45], [193, 1.37], [200, 1.36], [201, 0.83], [275, 0.68], [279, 1.46], [283, 1.4], [285, 0.64], [295, 0.69], [296, 1.08], [306, 0.89], [309, 1.13], [313, 1.07], [315, 1.18], [317, 1.06], [319, 1.02], [321, 1.18], [322, 1.1], [328, 0.98], [329, 0.98], [329, 0.97], [333, 1.03], [351, 0.97], [356, 0.88], [360, 1.01], [379, 0.74], [380, 0.87], [382, 0.89]]}, {"at": "L", "percent_of_zone": 50.0, "modes_as_cm-1_and_gruneisen_parameter": [[106, 0.5], [120, 0.4], [120, 0.2], [131, 0.7], [132, 0.5], [145, 0.0], [146, 0.8], [156, 0.7], [158, 0.6], [163, 0.9], [167, 0.5], [175, 1.5], [179, 0.92], [180, 0.92], [187, 1.12], [204, 0.84], [214, 0.8], [231, 0.83], [260, 1.21], [271, 1.25], [274, 1.09], [282, 1.16], [282, 1.15], [283, 0.87], [287, 0.92], [300, 0.84], [304, 0.97], [306, 1.06], [316, 1.21], [323, 1.31], [326, 1.34], [327, 0.94], [330, 1.09], [331, 1.08], [334, 1.0], [339, 1.18], [342, 1.07], [352, 1.11], [355, 0.92], [357, 0.77], [358, 1.24], [360, 0.83]]}]}, "measured": ["Measured: volume 16.89 Å³/atom (100 K, diffraction).", "Measured: volume 16.91 Å³/atom (170 K, diffraction)."], "structure": {"cell": {"a": 9.297, "c": 3.442}, "sites": [["V", "6h", 0.4857, 0.1306, 0.25], ["S", "2c", "1/3", "2/3", 0.25], ["S", "6h", 0.3551, 0.3091, 0.25]], "relaxed_in": "r²SCAN", "starting_structure": "a measured one from the Crystallography Open Database"}, "ground_state": {"method": "r²SCAN", "program": "dft", "energy_above_hull_meV_per_atom": 47, "magnetic_order": "antiferromagnetic"}, "notes_on_the_results": {"notes": ["The wavevectors were chosen by the learned potential PET-OMat, which gives 12.0 × 10⁻⁶/K for the mean coefficient at 300 K, on a structure that the potential relaxed and DFT didn't. To judge by it, this set may miss the mean coefficient by 0.5 × 10⁻⁶/K, and an axis by 1.1.", "Modes with a negative Grüneisen parameter cancel under 1% of what the rest adds to the mean coefficient.", "In DFT the crystal has no imaginary mode at the wavevectors that were calculated for these numbers, near the volume that zero-point motion gives it. The electrons are smeared by 0.25 eV, which can hide an instability that comes from states near the Fermi level. The crystal is stable throughout the zone in the learned potential PET-OMat, on a structure that the potential relaxed and DFT didn't.", "A separate calculation of its harmonic spectrum, by frozen waves, found no imaginary mode at its own wavevectors.", "The remaining notes are on the crystal's structure and ground state.", "Its volume ends 8% larger than in the measured structure from which it began, which is beyond the usual error.", "The crystal lies 47 meV per atom above another structure of this formula, a measured one (COD 1537894) in space group C2/m.", "A non-collinear magnetic order, of which none was calculated, is likely to be lower.", "In its magnetic order, a distortion strains the crystal by up to 0.8% and shifts atoms by up to 0.04 Å, which is averaged out in the structure that is given.", "The ground state's bands, in r²SCAN, touch or overlap only slightly, and that functional can close a real gap."]}, "run_times": {"this_property": ["The learned potential PET-OMat, relaxation, and quasi-harmonic phonons in supercells (14-atom unit cell): 3.3 min on 4 vCPUs (AMD EPYC).", "r²SCAN single point, 228 runs (spin-polarised): from 33 s (28 atoms, 80 k-points) to 2.3 min (56 atoms, 30 k-points) on 16 vCPUs, summing to 4.0 h.", "Together these used 65 vCPU-hours."]}}